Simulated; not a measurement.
{"formula": "ZnNiF4", "space_group": "Cmmm", "property": "electronic permittivity and Born charges", "method": {"name": "HSE06 perturbation theory, with the ions held, on the structure from r²SCAN+U (U = 2.4 eV on Ni), in its magnetic order and averaged over that order's domains", "program": "dft", "known_error": "In our tests of HSE06 on 15 magnetic insulators, beside four in which it gave no value or didn't finish, the electronic permittivity was typically 6% from the measured one, and no crystal's mean error was much over 10%, except in two compounds of Eu, whose values were 20 and 51% too high."}, "notes": ["The indices and the reflectance, at normal incidence, hold well below the gap and above the vibrations, and the polarisability is by Clausius and Mossotti's relation. A single permittivity is a mean over directions, and the single index and the reflectance follow from the mean electronic permittivity. The principal indices are listed lowest first, and the birefringence is their spread.", "Tensors have x along a and y in the plane of a and b, and a Born tensor is that of the atom at its site's listed position, with a row for each direction of the field. An element's sites are numbered in the structure's order.", "The structure's stability wasn't tested in HSE06.", "The remaining notes are on the crystal's structure and ground state.", "In our tests on five chlorides and bromides, the gap in r²SCAN with a U was up to 1.5 eV too narrow. We have tested no fluoride, whose gap may be several eV too narrow.", "r²SCAN+U can choose the wrong magnetic order, or give one to a crystal that really has none."], "structure": {"cell": {"a": 6.63, "b": 6.62, "c": 3.101}, "sites": [["Zn", "2a", 0, 0, 0], ["Ni", "2c", 0.5, 0, 0.5], ["F", "4g", 0.3048, 0, 0], ["F", "4j", 0, 0.1981, 0.5]], "relaxed_in": "r²SCAN+U (U = 2.4 eV on Ni)", "starting_structure": "a calculated one from the Open Quantum Materials Database"}, "values": {"electronic_permittivity": 2.37, "refractive_index": 1.54, "principal_refractive_indices": [1.522, 1.531, 1.562], "birefringence": 0.039, "reflectance_below_the_gap": 0.045, "electronic_polarisability_Å3_per_formula_unit": 5.09, "electronic_permittivity_tensor": [[2.32, 0, 0], [0, 2.34, 0], [0, 0, 2.44]], "born_charges_e": [{"site": "Zn", "mean": 2.33, "tensor": [[2.42, 0, 0], [0, 2.15, 0], [0, 0, 2.41]]}, {"site": "Ni", "mean": 2.15, "tensor": [[1.87, 0, 0], [0, 2.24, 0], [0, 0, 2.34]]}, {"site": "F1", "mean": -1.11, "tensor": [[-1.46, 0, 0], [0, -0.64, 0], [0, 0, -1.22]]}, {"site": "F2", "mean": -1.13, "tensor": [[-0.68, 0, 0], [0, -1.56, 0], [0, 0, -1.15]]}]}, "ground_state": {"method": "r²SCAN+U", "program": "dft", "energy_above_hull_meV_per_atom": 2, "magnetic_order": "antiferromagnetic"}, "run_times": {"this_property": ["HSE06 single point (12 atoms, 24 k-points, spin-polarised): 11 s on 16 vCPUs (AMD EPYC).", "HSE06 DFPT permittivity and Born charges with their ground state (12 atoms, 24 k-points, further k-points of its own for the field's response, spin-polarised): 95 s on 16 vCPUs (AMD EPYC).", "Together these used 28 vCPU-minutes."]}}